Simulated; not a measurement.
{"fragment": "CH3CHC(O)CHCCHC", "formula": "C7H6O", "face": "Ru(0001)", "about": "Part of a network of reactions for the thermal atomic layer deposition of Ru on itself. The slab was cut from the crystal at rev-vdW-DF2's lattice (a = 2.711, c = 4.276 Å), and is 6.4 Å thick, with its lowest 50% of atoms held. In rev-vdW-DF2's tests of this slab with Cl, CO and an adatom, a finer k-mesh than the energies' moved an energy of adsorption by up to 0.01 eV (0.5%), a wider cell (where the site was the same) by 0.01 eV (0.6%), and more held layers by 0.07 eV (3.3%), where the percentages are of those energies' mean size.", "method": "Plane-wave PAW DFT. rev-vdW-DF2 made the structures and vibrations, from starts that learned potentials proposed, and r²SCAN+rVV10, optB88-vdW and RPBE are single points on those structures. optB88-vdW is close kin to rev-vdW-DF2, so their agreement shows little, and RPBE has no dispersion, so it binds large fragments too weakly. A star marks what is adsorbed. Each fragment is alone in its cell on a clean face, where a film that grows is crowded and rough. Energies are electronic, with no zero-point energy unless they say so. The slab is Ru64, with its lowest 32 atoms held, in a cell of 1.02 nm² by 22.5 Å, with a dipole correction. Its k-mesh is 2×2 shifted for structures and 3×3 shifted for energies, which are extrapolated from a Gaussian smearing of 0.2 eV. Each energy had a search for lower electronic states. rev-vdW-DF2's also tested for a magnet, and the other methods have spin only where it found one. Free molecules and solids were relaxed in rev-vdW-DF2 too, in cells and meshes of their own, and each method has one cutoff for them and the slab. Atoms count as bonded within 1.22 times the sum of their covalent radii plus 0.1 Å, and hollows of different stacking aren't told apart. Wavenumbers are with the slab held still, so by the reduced mass the stretch of a bond to one of its atoms is too low, by up to about half where that atom is much the lighter.", "search": "The learned potential PET-MAD relaxed 64 starts, which were made by docking it at random sites. It then tried 32 changes to the lowest. Another learned potential relaxed 96 more starts. DFT relaxed 5 of the proposed structures.", "known_errors": ["Against 9 binding energies of H, O and small molecules on Ru, Rh and Ir, derived from measurements, the mean absolute error was 0.33 eV (29% of the mean size) in rev-vdW-DF2, 0.49 (43%) in r²SCAN+rVV10, 0.33 (29%) in optB88-vdW and 0.29 (25%) in RPBE. In rev-vdW-DF2, all of them were too strong. RPBE's error is mostly that of NH₃ and two alkanes, which it binds too weakly or not at all. In rev-vdW-DF2, 7 differences between them of over 0.2 eV (0.61 on average) were 25% off, and 100% had the right sign. So rev-vdW-DF2 missed our pass mark (0.2 eV and 25%, with differences under 50% off and 85% right in sign). Trends between faces are barely tested. No measured case had a halogen, a precursor or a large ligand, or was on Mo or a compound.", "A random 75 early fragments were searched again, about three times as hard and from another seed. In rev-vdW-DF2 that found a state over 0.1 eV lower (3% of a mean formation energy) in 6 of them, by at most 0.8 eV. The larger ones among them had had about 50 to 65 starts on PET-MAD, where later ones have 112."], "first_starts_that_became_something_else_on_PET-MAD": {"cyclo[C(O)CH(CH3)CCHCCH]*": 1, "cyclo[C(CHCH3)CHCCHCO]*": 1}, "formation_energy_eV": {"reaction": "7 CH4(g) + H2O(g) → CH3CHC(O)CHCCHC* + 12 H2(g)", "rev-vdW-DF2": 5.79, "r²SCAN+rVV10": 6.43, "optB88-vdW": 5.92, "RPBE": 8.84, "range": "3.05 eV, 45% of their mean size (0.64 eV without RPBE)", "signs": "agree"}, "in_rev-vdW-DF2": {"bonded": "C to 3 Ru (×2); C to 1 Ru (×4); O to 1 Ru", "bonds_to_the_slab_Å": {"C1–Ru(s)": [2.0, 2.03, 2.08], "C2–Ru(s)": [2.19], "C4–Ru(s)": [2.14, 2.24, 2.52], "C5–Ru(s)": [2.15], "C7–Ru(s)": [2.48], "O8–Ru(s)": [2.04], "C9–Ru(s)": [2.23]}, "own_bonds_Å": {"C1–C2": 1.44, "C2–C4": 1.44, "C4–C5": 1.48, "C5–C7": 1.47, "C7–O8": 1.32, "C7–C9": 1.47, "C9–C11": 1.51}, "bader_charge_e": -1.36, "bader_charges_e": {"C1": -0.51, "C2": -0.07, "C4": -0.26, "C5": -0.14, "C7": 0.6, "O8": -1.05, "C9": -0.13, "C11": 0.02}, "work_function_eV": {"clean": 5.3, "with_it": 4.72}, "d_band_centre_of_the_bonded_atoms_when_clean_eV": -1.46, "largest_move_of_a_slab_atom_Å": 0.13, "wavenumbers_cm-1": "97 150 182 196 276 303 324 326 397 414 425 467 485 501 521 549 631 678 754 811 833 848 929 979 1004 1058 1120 1145 1182 1222 1256 1280 1334 1344 1377 1429 2696 2898 2993 3002 3019 3050", "poses_and_their_eV_above_it_on_the_structures_mesh": [["C to 3 Ru (×2); C to 1 Ru (×4); O to 1 Ru", 0.0], ["C to 3 Ru (×2); C to 1 Ru (×4); O to 1 Ru", 0.03], ["C to 3 Ru; C to 1 Ru (×4); C to 2 Ru; O to 1 Ru", 0.21], ["C to 3 Ru; C to 1 Ru (×4); C to 2 Ru; O to 2 Ru", 0.24], ["C to 3 Ru; C to 1 Ru (×3); C to 2 Ru (×2); O to 1 Ru; H to 1 Ru", 0.32]], "structure_Å": "C1 0.00 0.00 1.26; C2 -0.21 1.17 2.08; H3 0.52 1.47 2.85; C4 -1.25 2.08 1.68; C5 -1.28 3.51 2.08; H6 -2.19 3.88 2.57; C7 -0.11 4.39 2.10; O8 1.11 3.89 2.03; C9 -0.23 5.85 2.23; H10 0.69 6.27 2.68; C11 -1.50 6.42 2.82; H12 -2.41 6.16 2.23; H13 -1.69 6.04 3.84; H14 -1.45 7.52 2.87; Ru(s) -1.37 -0.82 0.07; Ru(s) 1.47 -0.78 0.10; Ru(s) 0.11 1.62 -0.04; Ru(s) -2.62 1.58 0.12; Ru(s) -1.31 3.94 -0.03; Ru(s) 1.44 3.93 0.01; Ru(s) 0.04 6.28 0.07"}, "run_times": ["a search for a fragment's poses with the learned potential PET-MAD (78 atoms): 244 s on 16 vCPUs (AMD EPYC).", "relaxations with a learned potential, and not DFT (78 atoms): 15 s on one shared H100.", "rev-vdW-DF2 relaxation of a slab, 6 runs (64 to 78 atoms): 29 to 112 s each on 16 vCPUs (AMD EPYC).", "rev-vdW-DF2 single point on a slab, with a search for lower electronic states, 3 runs (64 to 78 atoms): 16 to 310 s each on 16 vCPUs (AMD EPYC).", "r²SCAN+rVV10 single point on a slab, with a search for lower electronic states, 2 runs (64 to 78 atoms): 121 to 130 s each on 16 vCPUs (AMD EPYC).", "optB88-vdW single point on a slab, with a search for lower electronic states, 2 runs (64 to 78 atoms): 32 to 59 s each on 16 vCPUs (AMD EPYC).", "RPBE single point on a slab, with a search for lower electronic states, 2 runs (64 to 78 atoms): 24 to 33 s each on 16 vCPUs (AMD EPYC).", "rev-vdW-DF2 force constants of an adsorbate by finite differences in the DFT code, 3 runs (78 atoms): 347 to 362 s each on 16 vCPUs (AMD EPYC)."]}